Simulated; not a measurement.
{"series": "A molecule breaks one of a surface atom's bonds (the etchant: H₂O₂; the proton's relay: none; the surface: Si(100)-(2×1), with one H on each dimer atom; the site: 1; the atom's end groups: H; the atom's bonds to the solid: 3; the dopant: As; the kind of bond: one to the solid)", "what_changes": "the bond", "about": "These values are gathered from the members' own records, and the series may have further members that aren't given here. A pair of members is compared in the methods that have both. The methods disagree on it if two put it in opposite orders, each by more than any stated margin, and it's otherwise too close to tell if one is within that margin. Signs are counted likewise. A percentage is null where the mean size is within the margin. Agreement between methods doesn't show that they're right.", "quantities": [{"quantity": "the reaction energy, in eV", "methods_and_checks": ["Plane-wave PAW DFT on slabs in VASP 6.6.1, with no zero-point terms. A learned potential proposed the structures, r²SCAN+rVV10 converged them, and any other method is a single point on those. Where 17 saddles from the same search were set against experiments, mostly for small molecules on silicon and metals, r²SCAN+rVV10's energy from the gas was off by 0.38 eV on average (70% of their mean size), and too low in 16. Against seven measured activation energies of eliminations from silanes, halodisilanes and germanes in the gas, r²SCAN+rVV10 with zero-point terms was off by 0.18 eV on average (8%), and missed our mark on the changes between like reactions (0.28 eV off, or about 100% of their mean size). On those molecules ωB97M-V (7%) and CCSD(T) (5%) met our marks. The highest step of one atom's removal didn't predict the measured activation energies of eight whole etches of Si and SiO₂, and missed our mark. Three of those, all by halogens or their atoms, had a stage for which no path to a stable product was found, and the other five were off by 0.8 eV on average (about 80%). These checks, and any counts of repeated searches, are from calculations in our DFT code, another code. The quickest 26 of 28 steps that were searched afresh in both codes had the same sort of outcome, though in one a search found only a part of the path. Their r²SCAN+rVV10 barriers and other energies differed by a mean 0.018 eV (under 2%), and by at most 0.05 eV but for two reaction energies (0.13 and 0.28 eV), whose searches probably found different products. The other 2 weren't compared. RPBE has no dispersion term, so can put a state that dispersion binds, as it does a large adsorbed molecule, far too high. The methods' agreement is therefore also counted without it."], "members": [{"member": "to *Si (a back bond)", "note": "Its own record lists a doubt. A search for the etchant's first reaction there has a record of its own.", "r²SCAN+rVV10": -4.21, "HSE06-D3(BJ)": -3.95, "rev-vdW-DF2": -3.95, "RPBE": -3.16}, {"member": "to *SiH (a dimer bond)", "note": "Its own record lists a doubt. A search for the etchant's first reaction there has a record of its own.", "r²SCAN+rVV10": -5.19, "HSE06-D3(BJ)": -5.04, "rev-vdW-DF2": -4.88, "RPBE": -4.25}], "agreement": {"margin": 0.03, "all methods but RPBE": {"on_each_member's_sign": {"agree": 2, "disagree": 0}, "on_each_pair's_order": {"agree": 1, "disagree": 0}}, "all methods": {"on_each_member's_sign": {"agree": 2, "disagree": 0}, "on_each_pair's_order": {"agree": 1, "disagree": 0}}, "HSE06-D3(BJ) against r²SCAN+rVV10": {"on_each_member's_sign": {"agree": 2, "disagree": 0}, "on_each_pair's_order": {"agree": 1, "disagree": 0}, "mean_difference": 0.205, "mean_absolute_difference_as_percent_of_the_mean_size": 4.4, "mean_absolute_difference_in_changes_between_members_as_percent_of_their_mean_size": 11.2}, "rev-vdW-DF2 against r²SCAN+rVV10": {"on_each_member's_sign": {"agree": 2, "disagree": 0}, "on_each_pair's_order": {"agree": 1, "disagree": 0}, "mean_difference": 0.285, "mean_absolute_difference_as_percent_of_the_mean_size": 6.1, "mean_absolute_difference_in_changes_between_members_as_percent_of_their_mean_size": 5.1}, "RPBE against r²SCAN+rVV10": {"on_each_member's_sign": {"agree": 2, "disagree": 0}, "on_each_pair's_order": {"agree": 1, "disagree": 0}, "mean_difference": 0.995, "mean_absolute_difference_as_percent_of_the_mean_size": 21.2, "mean_absolute_difference_in_changes_between_members_as_percent_of_their_mean_size": 11.2}}}]}